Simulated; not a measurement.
{"formula": "RbLiMnSe2", "space_group": "I-4m2", "property": "effective masses", "method": {"name": "r²SCAN+rVV10 without spin–orbit coupling or phonons, as the bare bands' conductivity masses, averaged over each edge's carriers at 300 K", "program": "The DFT code and BoltzTraP2 26.3.1", "known_error": "We have no test on magnets, whose masses depend strongly on the functional."}, "notes": ["A carrier's mass is the harmonic mean over directions.", "The distance to the next band is the least at one k-point, among the states within 0.1 eV of the edge.", "The masses are averaged over magnetic domains.", "The moments are held in their order, which a real crystal may have lost at 300 K. Another order, even of nearly the same energy, can halve or double a heavy mass.", "The remaining notes are on the crystal's structure and ground state.", "Without a U, the gap in r²SCAN+rVV10 of a compound with moments on an open d shell can be several times too narrow.", "r²SCAN+rVV10 can choose the wrong magnetic order, or give one to a crystal that really has none."], "values": {"electron_mass_mₑ": 1.6, "electron_masses_by_direction_mₑ": {"in the ab plane": 1.1, "along c": 5.8}, "electron_density_of_states_mass_mₑ": 1.7, "effective_density_of_conduction_states_at_300_K_per_cm3": 5.4e+19, "distance_to_the_next_conduction_band_of_its_spin_eV": 0.04, "hole_mass_mₑ": 1.0, "hole_masses_by_direction_mₑ": {"in the ab plane": 1.4, "along c": 0.65}, "hole_density_of_states_mass_mₑ": 1.0, "effective_density_of_valence_states_at_300_K_per_cm3": 2.6e+19, "distance_to_the_next_valence_band_of_its_spin_eV": 0.56}, "structure": {"cell": {"a": 4.207, "c": 13.938}, "sites": [["Rb", "2a", 0, 0, 0], ["Li", "2c", 0, 0.5, 0.25], ["Mn", "2d", 0, 0.5, 0.75], ["Se", "4e", 0, 0, 0.3521]], "relaxed_in": "r²SCAN+rVV10", "starting_structure": "a calculated one, made by putting other elements into a structure from the Materials Project or the Crystallography Open Database and relaxing it with the learned potential PET-OMat"}, "ground_state": {"method": "r²SCAN+rVV10", "program": "dft", "energy_above_hull_meV_per_atom": 0, "magnetic_order": "antiferromagnetic"}, "notes_on_the_results": {"notes": ["The magnetic cell is twice as large as the crystal's primitive cell. That folds the bands, so the next band can be the same one, brought from another wavevector."]}, "run_times": {"this_property": ["r²SCAN+rVV10 single point with band energies, 5 runs (10 atoms, 160 k-points, spin-polarised): from 13 s (bands at 42 k-points) to 88 s (bands at 320 k-points) on 16 vCPUs, summing to 3.9 min.", "BoltzTraP2, band interpolation and Boltzmann transport (10 atoms, 10 bands, 465 irreducible k-points): 5 s on 4 vCPUs (AMD EPYC).", "Together these used 62 vCPU-minutes."]}}